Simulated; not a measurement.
{"formula": "V5Rh6Ga", "space_group": "Immm", "property": "altermagnetism and spin splitting", "method": {"name": "r²SCAN", "program": "dft", "known_error": "Its classing of a given order agreed with a second analysis for all 137 antiferromagnets in our tests, so it is as sure as the calculated order and structure."}, "notes": ["In the calculated order, spins are opposed in all of the V1–V3 pairs at 2.63 Å and in none of the V2–V3 pairs at 2.79 Å. An element's sites are numbered as they come in the structure. The real crystal's pattern can be another.", "The remaining notes are on the crystal's structure and ground state.", "r²SCAN can give a metal moments that are too large, or that the real one lacks, and can choose the wrong order."], "caution": "The crystal's structure or ground state is in some doubt; see the notes after the results.", "structure": {"cell": {"a": 3.993, "b": 6.957, "c": 11.701}, "sites": [["V", "2a", 0, 0, 0], ["V", "4i", 0, 0, 0.3124], ["V", "4j", 0.5, 0, 0.146], ["Rh", "4h", 0, 0.2247, 0.5], ["Rh", "8l", 0, 0.2669, 0.1692], ["Ga", "2d", 0.5, 0, 0.5]], "relaxed_in": "r²SCAN", "starting_structure": "a calculated one from the Alexandria database"}, "values": {"is_altermagnet": false, "largest_spin_moment_within_a_sphere_μB": 1.11}, "ground_state": {"method": "r²SCAN", "program": "dft", "energy_above_hull_meV_per_atom": 0, "magnetic_order": "antiferromagnetic", "kind_of_order_is_decided_in_this_method": false}, "notes_on_the_results": {"notes": ["It isn't an altermagnet, since a translation takes one spin's atoms to the other's, which makes the two spins' bands the same at every k-point. None of the orders that were searched is one.", "The remaining notes are on the crystal's structure and ground state.", "The magnetic order is undecided, since the lowest states are too close to rank with confidence."]}}